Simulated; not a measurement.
{"material": "amorphous Ge₂₁Te₇₉", "family": "infrared chalcogenide glasses", "design": {"base": "Te", "second": "Ge", "second_percent": 21, "third": null, "third_percent": 0, "fourth": null, "fourth_percent": 0}, "nominal_atomic_percent": {"Ge": 21.0, "Te": 79.0}, "method": "One cell of this glass, which learned potentials quenched from the melt and DFT then relaxed. One cell's values scatter about the glass's. The melts were cooled under a load, which was chosen to bring six trial glasses near their measured densities. So fast a quench leaves more disorder than a real glass has, and the composition may really crystallise or unmix. VASP then calculated the cells in r²SCAN+rVV10 at one k-point, without spin. A cell counts as relaxed if no force is over 0.15 eV/Å. A learned potential proposes how the ions follow a strain or a field, and directions in which it slides are pinned. That can leave one cell's modulus a fifth too high. The moduli are Voigt's averages, an upper bound. Neighbours are counted within 0.4 Å of the sum of their covalent radii but not across four-membered rings, and their means are over the atoms. The mean bond length averages each kind of bond's median. The formation energy is from the elements' crystals and molecules, whose runs had their own cutoff and k-meshes, with no correction. The electrons' responses are plain r²SCAN's. The spectrum is of independent electrons on a finer mesh, with the empty bands raised by HSE06's shift. Tauc's line is fitted where α is 100,000 to 400,000 per cm. The index is at 1550 nm, from that spectrum alone. The index leaves out the defects' absorption, below the Tauc gap or under 0.25 eV in r²SCAN. A nearly gapless cell's index can be a fifth from the others'.", "check_against_measurements": {"summary": "Against measurements on chalcogenide films and glasses, this method's mean error, and its root-mean-square error in a change, were: density 3% low and 4% (32 cases, and 1 with no value); Young's modulus 14% low and 20% (32 cases); index 7% high and 11% (18 cases); dielectric constant κ 4% high and 24% (8 cases, and 2 with no value); Tauc gap 22% low and 29% (27 cases). Over amorphous materials of all sorts, they were 1% high and 2% for 50 bond lengths, and 1% high and 13% for 53 coordination numbers. Between like materials the Tauc gap did no better than predicting no change. There were too few cases to judge dielectric constant κ. No formation energy or thermal conductivity was compared.", "properties": {"density": {"bar": "met", "least_change_taken_as_resolved": "10%"}, "Young's modulus": {"bar": "missed, with an error in a change of 20%, against a bar of 13% and 44% for predicting no change", "least_change_taken_as_resolved": "22%"}, "refractive index": {"bar": "missed, with an error in a change of 11%, against a bar of 3.5% and 22% for predicting no change", "least_change_taken_as_resolved": "13%"}, "mean bond length": {"bar": "missed, with an error in a change of 2.7% among films, against a bar of 2% and 22% for predicting no change", "least_change_taken_as_resolved": "4%"}, "mean coordination number": {"bar": "missed, with an error in a change of 13% (15% among films), against a bar of 10% and 69% for predicting no change", "least_change_taken_as_resolved": "17%"}}, "failed": {"Tauc gap, between like materials": "an error in a change of 29%, against a bar of 9% and 24% for predicting no change"}}, "atoms_in_the_cell": {"Ge": 21, "Te": 79}, "density_g_per_cm3": 5.522, "youngs_modulus_gpa": 19.616, "mean_coordination": 2.54, "mean_bond_length_angstrom": 2.703, "formation_energy_ev_per_atom": 0.079, "bulk_modulus_gpa": 14.719, "shear_modulus_gpa": 7.675, "failures": [], "structure_from_the_learned_potential": {"cubic_cell_side_angstrom": 15.042, "positions_angstrom": {"Ge": [[6.548, 12.857, 2.575], [0.215, 6.852, 4.269], [6.612, 0.855, 0.332], [6.378, 5.506, 8.439], [8.214, 12.623, 10.218], [9.458, 4.578, 6.639], [3.756, 0.396, 2.76], [14.953, 0.153, 3.463], [5.953, 13.637, 4.918], [5.786, 8.806, 10.281], [12.464, 12.526, 3.637], [6.556, 12.597, 7.075], [5.874, 9.013, 6.221], [6.343, 1.916, 7.255], [5.029, 9.452, 2.567], [13.75, 14.992, 11.157], [3.059, 3.238, 8.437], [13.19, 7.069, 10.915], [1.837, 3.354, 3.863], [5.435, 2.731, 11.464], [6.061, 11.324, 10.308]], "Te": [[5.101, 0.85, 9.598], [9.418, 7.133, 0.912], [2.637, 10.994, 12.05], [10.92, 5.33, 13.631], [7.207, 7.198, 4.863], [3.834, 2.031, 13.478], [11.903, 3.629, 6.58], [1.01, 4.945, 7.675], [13.383, 12.554, 14.792], [7.254, 6.893, 11.205], [8.178, 4.241, 4.354], [9.547, 11.891, 13.9], [13.498, 10.849, 12.575], [13.273, 9.325, 9.634], [0.975, 9.344, 9.059], [9.838, 9.071, 10.473], [1.269, 13.931, 8.351], [1.34, 2.689, 10.749], [9.858, 2.496, 3.008], [8.186, 14.269, 8.211], [9.309, 7.123, 7.077], [7.958, 13.839, 12.566], [12.376, 7.709, 13.344], [10.233, 9.826, 4.136], [12.111, 3.748, 11.64], [0.931, 9.03, 3.061], [7.35, 10.452, 1.972], [8.477, 2.994, 14.833], [5.582, 2.336, 2.483], [1.529, 1.412, 1.749], [13.12, 7.054, 5.843], [11.149, 15.037, 11.212], [12.177, 14.694, 8.037], [14.839, 12.68, 10.514], [10.593, 11.653, 9.942], [12.921, 2.169, 14.373], [5.025, 6.9, 2.877], [10.844, 0.358, 13.998], [5.301, 8.083, 14.156], [14.953, 0.527, 13.397], [5.11, 12.29, 12.551], [2.335, 6.298, 5.664], [1.019, 12.505, 0.712], [7.214, 5.347, 0.849], [7.843, 10.335, 7.257], [0.58, 12.597, 3.434], [0.557, 5.976, 10.968], [0.447, 5.085, 13.594], [7.387, 0.772, 4.952], [4.209, 3.903, 0.518], [11.518, 5.613, 9.635], [12.585, 14.956, 2.426], [0.262, 1.769, 5.476], [11.055, 1.118, 5.93], [4.434, 7.969, 8.16], [8.467, 9.61, 12.894], [11.936, 10.847, 1.535], [3.544, 14.65, 5.239], [4.355, 4.837, 10.262], [4.225, 10.506, 4.821], [9.854, 12.493, 4.668], [12.74, 9.794, 5.481], [8.42, 14.457, 1.745], [1.693, 7.26, 14.725], [8.291, 3.234, 8.602], [0.853, 10.153, 6.457], [4.399, 12.207, 8.491], [14.153, 1.685, 9.235], [2.605, 0.203, 11.115], [3.57, 9.931, 0.442], [4.977, 3.982, 6.365], [0.178, 4.974, 2.471], [14.485, 8.51, 0.78], [14.453, 12.669, 6.726], [7.951, 3.193, 12.03], [3.669, 8.408, 11.884], [4.396, 13.476, 1.152], [11.111, 6.551, 3.076], [12.189, 4.092, 2.522]]}}, "structure_relaxed_by_dft": {"cubic_cell_side_angstrom": 15.168, "positions_angstrom": {"Ge": [[6.556, 13.025, 2.516], [0.245, 6.876, 4.218], [6.652, 0.876, 0.323], [6.405, 5.47, 8.447], [8.234, 12.747, 10.244], [9.455, 4.554, 6.76], [3.752, 0.413, 2.748], [14.919, 0.442, 3.828], [5.988, 13.831, 4.878], [5.813, 8.867, 10.389], [12.565, 12.93, 3.246], [6.49, 12.783, 7.079], [6.009, 9.125, 6.236], [6.038, 1.832, 7.138], [5.097, 9.517, 2.546], [13.858, 15.045, 11.221], [3.243, 3.117, 8.274], [13.286, 7.173, 11.041], [1.949, 3.546, 3.838], [5.436, 2.812, 11.79], [6.126, 11.382, 10.367]], "Te": [[5.315, 0.669, 10.295], [9.456, 7.144, 0.905], [2.689, 11.047, 12.208], [11.111, 5.217, 13.696], [7.471, 7.344, 4.959], [3.763, 2.143, 13.719], [11.919, 3.646, 6.71], [1.117, 4.748, 7.55], [13.634, 12.681, 14.95], [7.2, 6.99, 11.512], [8.323, 4.273, 4.386], [9.697, 12.029, 13.842], [13.725, 10.966, 12.74], [13.389, 9.476, 9.82], [0.946, 9.401, 9.154], [9.771, 9.158, 10.523], [1.181, 13.972, 8.246], [1.385, 2.653, 10.621], [10.081, 2.514, 3.178], [8.113, 14.458, 8.263], [9.357, 7.117, 7.257], [7.958, 13.887, 12.651], [12.446, 7.679, 13.472], [10.412, 9.974, 4.164], [12.321, 3.76, 11.641], [0.773, 9.16, 3.107], [7.403, 10.626, 2.009], [8.473, 3.043, 14.949], [5.641, 2.341, 2.548], [1.466, 1.399, 1.933], [13.23, 6.892, 5.756], [11.24, 15.165, 11.391], [12.118, 14.764, 8.101], [15.114, 12.778, 10.629], [10.606, 11.731, 10.029], [13.153, 2.235, 14.373], [5.248, 6.962, 2.91], [11.106, 0.347, 14.165], [5.365, 8.046, 14.158], [15.112, 0.463, 13.442], [5.196, 12.261, 12.675], [2.41, 6.227, 5.554], [0.98, 12.582, 1.076], [7.179, 5.489, 0.915], [7.904, 10.616, 7.198], [0.113, 12.846, 3.848], [0.518, 6.071, 11.075], [0.635, 5.101, 13.627], [7.363, 0.888, 4.884], [4.136, 3.955, 0.611], [11.668, 5.683, 9.703], [12.734, 0.166, 2.227], [0.274, 2.382, 5.721], [11.094, 1.162, 5.924], [4.597, 8.029, 8.192], [8.562, 9.681, 13.052], [12.04, 11.004, 1.556], [3.518, 14.697, 5.179], [4.353, 4.74, 10.267], [4.242, 10.482, 4.826], [10.766, 12.514, 5.123], [12.901, 9.61, 5.743], [8.49, 14.507, 1.608], [1.819, 7.337, 14.821], [8.119, 3.061, 8.509], [0.658, 10.031, 6.516], [4.41, 12.283, 8.581], [14.234, 1.601, 9.266], [2.718, 0.14, 11.078], [3.623, 9.942, 0.442], [5.117, 4.268, 6.294], [0.286, 5.081, 2.332], [14.664, 8.464, 0.746], [14.23, 12.825, 6.937], [7.979, 3.314, 12.228], [3.658, 8.455, 11.968], [4.381, 13.631, 1.127], [11.187, 6.622, 3.074], [12.393, 4.193, 2.615]]}}, "run_times": ["melt and quench on a learned NEP in LAMMPS, and an anneal on PET-MAD-S 1.6, 6 runs (100 atoms): 791 to 817 s each on 4 vCPUs (AMD EPYC).", "r²SCAN+rVV10 relaxation in VASP, 6 runs (100 atoms): 688 to 1,364 s each on 16 vCPUs (AMD EPYC, Intel Xeon).", "a step, with no result, 4 runs: 82 to 168 s each on 16 vCPUs (AMD EPYC, Intel Xeon).", "r²SCAN+rVV10 elastic constants in VASP, 6 runs (100 atoms): 757 to 1,623 s each on 16 vCPUs (AMD EPYC, Intel Xeon).", "HSE06 levels in VASP, 4 runs (100 atoms): 174 to 304 s each on 16 vCPUs (AMD EPYC, Intel Xeon).", "r²SCAN optical spectrum in VASP, 4 runs (100 atoms): 537 to 743 s each on 16 vCPUs (AMD EPYC, Intel Xeon)."]}